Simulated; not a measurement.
{"formula": "Tl3Pb2CrSe6", "space_group": "C2/m", "property": "magnetic ground state among collinear orders", "method": {"name": "r²SCAN+rVV10", "program": "dft", "known_error": "On metals of V to Ni other than oxides and halides in our tests, it told rightly whether a magnet has a net moment or is an antiferromagnet in 82 of 96, made strong magnets' net moments 14% too large on average, and gave moments to 13 of 22 that have no magnetic order. Its competing phases and elements may have used any of our builds. Put on one zero, their energies agreed within 0.13 meV per atom in nine of ten, but about one magnetic run in fifty ended in another state."}, "notes": ["The moments are spins alone, and a site's is that within a sphere whose radius is about 0.4 of its atom's shortest bond.", "A label such as Tl1 counts that element's sites, in the structure's order.", "The values with spin–orbit coupling rest on a further run, with no atom moved and the spins started along c. All the others leave it out.", "The polarisation is averaged over about 0.1 eV.", "Moments that are too large can reverse the polarisation's sign, as they do in iron.", "In our tests, without rVV10, r²SCAN made most magnetic metals' net moments too large, a few by over half. A weak moment can be several times too large, and even a large one may not be real.", "Without a U, r²SCAN+rVV10 can turn an insulating sulfide or selenide with moments into a metal, as r²SCAN did GaV₄S₈ in our tests, though most such metals had no gap in HSE06 either."], "caution": "Some of these results are doubtful; see the notes after them.", "values": {"magnetic_order": "ferromagnetic", "kind_of_order_is_decided_in_this_method": true, "net_moment_μB_per_formula_unit": 1.9, "magnetisation_T": 0.07, "site_moments_μB": {"Tl1": -0.04, "Cr": 2.77, "Se1": -0.1, "Se2": -0.12}, "spin_polarisation_at_fermi_level_percent": 31, "with_spin_orbit": {"sizes_of_spin_moments_μB": {"Cr": 2.79}, "net_spin_moment_μB_per_formula_unit": 1.89}, "without_it_on_the_same_k_points": {"sizes_of_spin_moments_μB": {"Cr": 2.78}, "net_spin_moment_μB_per_formula_unit": 1.87}, "list_of_orders": [{"order": "parallel spins", "energy_meV_per_magnetic_atom": 0}, {"order": "spins opposed in none of the Cr–Cr pairs at 7.22 Å, none at 7.24 Å and half at 7.50 Å", "energy_meV_per_magnetic_atom": 20}, {"order": "spins opposed in none of the Cr–Cr pairs at 7.22 Å, all at 7.24 Å and none at 7.50 Å", "energy_meV_per_magnetic_atom": 30}, {"order": "spins opposed in none of the Cr–Cr pairs at 7.22 Å, none at 7.24 Å and all at 7.50 Å", "energy_meV_per_magnetic_atom": 41}, {"order": "spins opposed in all of the Cr–Cr pairs at 7.22 Å, half at 7.24 Å and all at 7.50 Å", "energy_meV_per_magnetic_atom": 52}]}, "structure": {"cell": {"a": 7.218, "b": 12.545, "c": 7.498, "beta": 110.02}, "sites": [["Tl", "2a", 0, 0, 0], ["Tl", "4g", 0, 0.3232, 0], ["Pb", "4h", 0, 0.164, 0.5], ["Cr", "2d", 0, 0.5, 0.5], ["Se", "4i", 0.2847, 0, 0.7197], ["Se", "8j", 0.2179, 0.3566, 0.71]], "relaxed_in": "r²SCAN+rVV10", "starting_structure": "a calculated one from the Alexandria database"}, "ground_state": {"method": "r²SCAN+rVV10", "program": "dft", "energy_above_hull_meV_per_atom": 52}, "notes_on_the_results": {"notes": ["By their coarse meshes of k-points, the list's energies can be several meV off.", "This is the lowest state found from eight collinear starts. The list's distances and energies, per Cr, are from rougher runs with fewer k-points, on the structure relaxed from parallel spins. With the two compared states relaxed and with the full k-points, the best other state of short period (spins opposed in none of the pairs at 7.22 Å, all at 7.24 Å and none at 7.50 Å) lies 24 meV per Cr higher. An order that turns over less often, as with two layers up and two down, or unevenly, as with one spin in four, lies closer to parallel spins, at +10.6 meV per Cr with the full k-points, but isn't counted as the best other state. The list leaves out further states, from +79 up."]}}